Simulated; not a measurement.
{"formula": "LuCu4Al8", "space_group": "I4/mmm", "property": "plasma frequency and Fermi velocity", "method": {"name": "r²SCAN", "program": "The DFT code and BoltzTraP2 26.3.1", "known_error": "In our tests on 28 metals, its plasma frequencies missed the measured ones by 13% in the median and were mostly too high, most of all in the magnets Fe and FeSn, at 1.7 and 2.6 times the measured."}, "notes": ["BoltzTraP2 interpolated the bands from 5019 irreducible k-points. The sums over the Fermi surface are at 300 K, without spin–orbit coupling. The plasma frequency is Drude's, unscreened. All electrons are taken to have one mean free path λ, which isn't calculated. Correlations that make electrons heavier are left out."], "structure": {"cell": {"a": 8.71, "c": 5.062}, "sites": [["Lu", "2a", 0, 0, 0], ["Cu", "8f", 0.25, 0.25, 0.25], ["Al", "8i", 0.3475, 0, 0], ["Al", "8j", 0.2824, 0.5, 0]], "relaxed_in": "r²SCAN", "starting_structure": "a calculated one from the Materials Project"}, "values": {"plasma_frequency_eV": 4.49, "rms_fermi_velocity_1e5_m_per_s": 6.67, "resistivity_times_mean_free_path_1e-16_ohm_m2": 17.2, "lowest_plasma_frequency_eV": 4.43, "highest_plasma_frequency_eV": 4.61, "resistivity_times_mean_free_path_along_best_axis_1e-16_ohm_m2": 15.9, "resistivity_times_mean_free_path_along_worst_axis_1e-16_ohm_m2": 17.8}, "ground_state": {"method": "r²SCAN", "program": "dft", "energy_above_hull_meV_per_atom": 3, "magnetic_order": "none"}, "notes_on_the_results": {"notes": ["The plasma frequency is 4.43 eV in the ab plane and 4.61 along c, with a root mean square of 4.49. On their own k-mesh, these sums have 0.26 states per eV and atom at the Fermi level.", "The resistivity times λ is 17.8 × 10⁻¹⁶ Ω m² in the ab plane and 15.9 along c, with a harmonic mean of 17.2."]}, "run_times": {"this_property": ["r²SCAN single point with band energies, 5 runs (13 atoms, 256 k-points): from 9 s (bands at 51 k-points) to 2.2 min (bands at 320 k-points) on 4 vCPUs, summing to 4.3 min.", "r²SCAN single point with band energies, 2 runs (13 atoms, 256 k-points): 3 s (bands at 320 k-points) and 4 s (bands at 882 k-points) on one H100 GPU.", "r²SCAN single point with band energies, 9 runs (13 atoms, 256 k-points): from 16 s (bands at 320 k-points) to 52 s (bands at 1,004 k-points) on 16 vCPUs, summing to 3.9 min.", "BoltzTraP2, band interpolation and Boltzmann transport, 5 runs (13 atoms, 6 bands): from 5 s (51 irreducible k-points) to 25 s (1,765 irreducible k-points) on 4 vCPUs, summing to 51 s.", "BoltzTraP2, band interpolation and Boltzmann transport (13 atoms, 6 bands, 5,019 irreducible k-points): 2.5 min on 32 vCPUs (AMD EPYC).", "Together these used 2.7 vCPU-hours and 7 s of an H100."]}}